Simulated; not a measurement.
{"formula": "Ti2Cr3Co", "space_group": "R-3m", "property": "Bader charges", "method": {"name": "r²SCAN, with Bader's analysis of the density", "program": "our DFT code", "known_error": "In our tests on over 100 crystals, our DFT code's and VASP's mean charges of an element differed by 0.01 e in the median, and by about 0.3 e at most, in perchlorates, where our DFT code's match a calculation with all the electrons."}, "notes": ["A Bader charge is not an oxidation state: in a salt it's usually smaller, and in an alloy it also counts how the atoms share the space.", "Our own script averages the atoms' charges, and gives any maximum of the density on a bond between two like atoms of a non-metal or metalloid to those atoms.", "Electrons between the atoms, as in an electride, count as an atom's unless the density has a maximum there.", "The remaining notes are on the crystal's structure and ground state.", "r²SCAN puts the magnetic metals Cr, Fe and Co too low in energy beside many of their compounds, so one that has been made can seem unstable, most of all where that element is among its competing phases.", "r²SCAN can give a metal moments that are too large, or that the real one lacks, and can choose the wrong order."], "caution": "The crystal's structure or ground state is in some doubt; see the notes after the results.", "structure": {"cell": {"a": 4.787, "c": 12.087}, "sites": [["Ti", "6c", 0, 0, 0.374], ["Cr", "9d", 0.5, 0, 0.5], ["Co", "3a", 0, 0, 0]], "relaxed_in": "r²SCAN", "starting_structure": "a calculated one from the Alexandria database"}, "values": {"mean_charges_e": {"Ti": 1.27, "Cr": -0.41, "Co": -1.3}, "mean_basin_volumes_Å3": {"Ti": 10.7, "Cr": 14.2, "Co": 15.9}}, "ground_state": {"method": "r²SCAN", "program": "our DFT code", "energy_above_hull_meV_per_atom": 163, "magnetic_order": "ferrimagnetic"}, "notes_on_the_results": {"notes": ["The remaining notes are on the crystal's structure and ground state.", "In its magnetic order, a distortion strains the crystal by up to 2.6% and shifts atoms by up to 0.02 Å, which is averaged out in the structure that is given."]}, "run_times": {"this_property": ["Our DFT code, r²SCAN single point with Bader charges (6 atoms, 1,100 k-points, spin-polarised): 60 s on 16 vCPUs (AMD EPYC)."]}}